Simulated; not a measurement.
{"formula": "K2TlInTe4", "space_group": "I-42m", "property": "band gap", "method": {"name": "HSE06, without phonons or spin–orbit coupling, but for the values that name the coupling", "program": "dft", "known_error": "In our tests on 56 compounds of Tl, Pb or Bi, HSE06 without spin–orbit coupling missed the measured gap by 0.5 eV on average, and was usually too wide."}, "notes": ["HSE06's band edges were sought on its k-mesh, at points where the ground state's bands lie at or near their edges, and where its own levels pointed to a narrower gap. So a place that symmetry doesn't fix is usually taken from those bands, and is only rough.", "The change that spin–orbit coupling makes to the gap is from HSE06 made self-consistent with it.", "In our tests on 16 gaps under 4 eV, HSE06 with the coupling was 0.2 eV narrower than measured on average, and it can be 1 eV narrower in an ionic crystal.", "Coordinates of k are in the reciprocal axes of the conventional cell."], "values": {"band_gap_eV": 1.06, "gap_type": "indirect", "valence_top_at": "near k = (0.21, 0.21, 0)", "conduction_bottom_at": "zone-boundary point k = (1, 0, 0)", "least_direct_gap_eV": 1.36, "least_direct_gap_at": "zone-boundary point k = (1, 0, 0)", "band_gap_with_spin_orbit_eV": 0.91, "least_direct_gap_with_spin_orbit_eV": 1.35}, "structure": {"cell": {"a": 8.598, "c": 7.382}, "sites": [["K", "4c", 0, 0.5, 0], ["Tl", "2a", 0, 0, 0], ["In", "2b", 0, 0, 0.5], ["Te", "8i", 0.1799, 0.1799, 0.2569]], "relaxed_in": "r²SCAN+rVV10", "starting_structure": "a calculated one from the Alexandria database"}, "ground_state": {"method": "r²SCAN+rVV10", "program": "dft", "energy_above_hull_meV_per_atom": 4, "band_gap_eV": 0.64, "band_gap_with_spin_orbit_eV": 0.55, "magnetic_order": "none"}, "run_times": {"this_property": ["HSE06 single point with band energies, 2 runs (8 atoms): 31 s (3×3×3 k-mesh, bands at 2 k-points) and 42 s (4×4×4 k-mesh, bands at 4 k-points) on 16 vCPUs (Intel Xeon).", "HSE06+SOC single point with band energies (8 atoms, 3×3×3 k-mesh, bands at 2 k-points): 2.9 min on 16 vCPUs (Intel Xeon).", "Together these used 66 vCPU-minutes."]}}